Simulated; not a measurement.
{"formula": "BaBiPtO6", "space_group": "P312", "property": "magnetic moments under pressure", "method": {"name": "r²SCAN, from cells of slightly less and more volume with the shape and atoms relaxed, at 0 K", "program": "dft", "known_error": "In our tests of r²SCAN on three strongly magnetic metals, the net moment's fall with pressure was within 12% of the measured one in two of them, but three times too small in YFe₂, and in 29 crystals whose d ln m/d ln V was 1 or more, another meta-GGA found no magnetic order in half, and typically differed by a factor of two in the rest."}, "notes": ["The values leave out spin–orbit coupling.", "The remaining notes are on the crystal's structure and ground state.", "Without a U, r²SCAN can turn an insulating oxide or halide with moments into a metal.", "The magnetic orders were compared without spin–orbit coupling, which is strong on Pt, and can change which is lowest.", "r²SCAN can give a metal moments that are too large, or that the real one lacks, and can choose the wrong order."], "caution": "Some of these results are doubtful; see the notes after them.", "structure": {"cell": {"a": 5.445, "c": 5.769}, "sites": [["Ba", "1a", 0, 0, 0], ["Bi", "1d", "1/3", "2/3", 0.5], ["Pt", "1f", "2/3", "1/3", 0.5], ["O", "6l", 0.383, 0.0227, 0.694]], "relaxed_in": "r²SCAN", "starting_structure": "a calculated one from the Alexandria database"}, "values": {"log_moment_slope_with_log_volume": 0.07, "hydrostatic_bulk_modulus_GPa": 81.5}, "ground_state": {"method": "r²SCAN", "program": "dft", "energy_above_hull_meV_per_atom": 42, "magnetic_order": "ferromagnetic"}, "notes_on_the_results": {"notes": ["With 2% less and more volume (steps of 0.02 in ln V), and the shape and atoms relaxed, in the same magnetic order, the pressure changes by +1.70 and −1.56 GPa, which is a bulk modulus of 81.5 GPa. Each 1% of volume changes a by 0.18% and c by 0.64%.", "The integral of the spin density's size, which is 0.12 μB per atom, changes by −0.14% when squeezed and by +0.12% when stretched, so d ln m/d ln V is 0.07. The net moment doesn't change.", "In this method a strain lowers the structure's energy, so it is mechanically unstable, and these results are for it with its symmetry kept.", "The remaining notes are on the crystal's structure and ground state.", "The Pt ions lie on a symmetry axis and, by a rough count from the net moment, may have their d level partly filled. Uniform strains that split it led to no clearly lower state, but no run started from a Jahn–Teller distortion that alternates from ion to ion. So r²SCAN could have missed a gap that needs such a distortion, or an order of the orbitals or charges."]}, "run_times": {"this_property": ["r²SCAN relaxation in a fixed cell, 5 runs (9 atoms, 9×9×9 k-mesh, spin-polarised): from 22 s (1 step) to 43 s (4 steps) on 16 vCPUs (AMD EPYC), summing to 2.6 min."]}}